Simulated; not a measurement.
{"formula": "Ce4FeBi2", "space_group": "I4/mmm", "property": "orbital make-up of the electronic states", "method": {"name": "r²SCAN+rVV10, with Löwdin's projections of the states", "program": "our DFT code", "known_error": "In our tests on 61 crystals, our DFT code and VASP agreed within 0.05 eV on a centre and 1 point on a share nine times in ten, but another choice of orbitals often changes a share by 10 to 60% of itself, and typically moves a centre by 0.1 eV, or by 0.3 for an early metal's d and 0.7 for a metal's p."}, "notes": ["Our DFT code projects the states on free atoms' orbitals, made orthogonal by Löwdin's method, and our own script averages over energy, so counts and shares are approximate.", "A shell's centre is the mean energy of the middle 80% of its filled states, over all its element's atoms, and its marks are the means around their 10% and 90% points. Its count includes its share of the bonds, so a formally empty shell has one too.", "Energies are from the Fermi level, and states are counted down to −12 eV, or −17 for Ce 5d, Bi 6s and Bi 6p. A shell may have gaps between its marks, so its centre is a mean and needn't be a level. Weight in a distant band can pull a mark far out, and the centre too.", "Densities of states are of both spins, and are converged to about 5%, except beside narrow peaks and in dips. Those at the Fermi level are averaged over about 0.1 eV, so beside a steep edge they take in its tail.", "The rest of the states lies in shells that aren't named, such as most elements' outer s, or in no orbital, as between the atoms. Most metals' empty p shells aren't projected on, so their neighbours' counts and shares take in part of that weight.", "The d shell of Ce is wide enough to take in part of the neighbours' states, so its weight in the filled states and at the Fermi level can be too high.", "These states are calculated without spin–orbit coupling, which would split Bi 6p and Ce 4f.", "The remaining notes are on the crystal's structure and ground state.", "r²SCAN leaves the 4f electron of trivalent Ce at the Fermi level, which can make an insulator a metal. A partly filled 4f shell has several states in r²SCAN, and a calculation can end in one that is up to 0.1 eV per atom above the lowest.", "r²SCAN+rVV10 can give a metal moments that are too large, or that the real one lacks, and can choose the wrong order."], "values": {"filled_shells": {"Ce 5d": {"electrons_per_atom": 2.3, "centre_eV": -2.19, "lower_mark_eV": -4.8, "upper_mark_eV": -0.4}, "Ce 4f": {"electrons_per_atom": 1.2, "centre_eV": -0.79, "lower_mark_eV": -2.2, "upper_mark_eV": -0.2}, "Fe 3d": {"electrons_per_atom": 6.9, "centre_eV": -2.29, "lower_mark_eV": -3.3, "upper_mark_eV": -1.4}, "Bi 6s": {"electrons_per_atom": 1.6, "centre_eV": -10.95, "lower_mark_eV": -11.1, "upper_mark_eV": -10.8}, "Bi 6p": {"electrons_per_atom": 3.7, "centre_eV": -2.51, "lower_mark_eV": -3.5, "upper_mark_eV": -1.6}}, "states_at_the_fermi_level_per_eV_per_atom": 0.82, "mean_states_per_eV_per_atom_in_ranges_from_the_fermi_level": {"−1.5 to 0 eV": 0.74, "−0.3 to 0 eV": 0.65, "0 to 0.3 eV": 1.68, "0 to 1.5 eV": 4.47}, "shares_at_the_fermi_level_percent": {"Ce 4f": 50, "Ce 5d": 41, "Fe 3d": 2, "Bi 6p": 2, "the rest": 5}, "states_at_the_fermi_level_per_eV_per_atom_of_its_element": {"Ce 5d": 0.58, "Ce 4f": 0.71, "Fe 3d": 0.12, "Bi 6s": 0.003, "Bi 6p": 0.047}}, "structure": {"cell": {"a": 4.781, "c": 17.828}, "sites": [["Ce", "4c", 0, 0.5, 0], ["Ce", "4e", 0, 0, 0.1695], ["Fe", "2a", 0, 0, 0], ["Bi", "4e", 0, 0, 0.358]], "relaxed_in": "r²SCAN+rVV10", "starting_structure": "a calculated one from the Alexandria database"}, "ground_state": {"method": "r²SCAN+rVV10", "program": "our DFT code", "energy_above_hull_meV_per_atom": 0, "magnetic_order": "ferromagnetic"}, "notes_on_the_results": {"notes": ["Within 1.5 eV of the Fermi level the density of states, per eV and atom and averaged over about 0.1 eV, is highest (7.12) at +1.40 eV. Within 1.5 eV of the Fermi level it is lowest (0.29) at −1.10 eV."]}, "run_times": {"this_property": ["Our DFT code, r²SCAN+rVV10 single point with density of states (7 atoms, 8×8×8 k-mesh, 14×14×14 k-mesh for the density of states, spin-polarised): 1.9 min on 16 vCPUs (Intel Xeon)."]}}